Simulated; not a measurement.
{"material": "amorphous SiO₂/largely crystalline HfO₂ with an oxide layer of 50% Nd and 50% W", "family": "dipole layers between amorphous silica and largely crystalline hafnia", "design": {"dopant": "W", "codopant": "Nd", "share": 50}, "added_cations_1e14_per_cm2": {"Nd": 3.63, "W": 3.63}, "method": "Learned potentials made this structure. NEP89 quenched the two films, and PET-MAD relaxed them, and then, with every mass set to 25 u, melted the middle of the stack at 5000 K, held it at 3200 K for 4.5 ps, cooled it to 1400 K in 9 ps and then to 100 K, and relaxed it. r²SCAN in our DFT code at 500 eV (PAW, Γ point, dipole correction) then relaxed it for up to 12 steps, towards 0.12 eV/Å. Atoms tagged 0 stayed where the potentials put them, and those tagged 2 moved as one body. The undoped stacks' and crystalline oxides' values were calculated beforehand in our DFT code, with the same PAW files. A threshold shift is the vacuum step of a blank, which is the same stack with a layer of HfO₂, less this stack's. The learned potential is poor for open 4f shells, so it melted La in place of Nd, and only the DFT relaxation tells the two apart. There Nd is trivalent, with its 4f electrons held in the core, so their levels are left out of the gap.", "check_against_measurements": "This method missed its check: for six elements, differences between mean shifts were 0.32 V off, where 0.25 was allowed and predicting no change gives 0.44. That supports a large change's direction, and not its size. The other quantities are unchecked. No measured shift was compared for Nd. No measured shift was compared for W.", "limits": "There is no silicon channel, gate metal or fixed charge, and the layer was put at the interface by hand. The potentials have no explicit long-range electrostatics. PET-MAD's energies favour large dipoles more than r²SCAN's do, so it probably exaggerates differences between layers. The slab's free faces can set its gap. The melt's height is fixed by an assumed volume for each oxide, which the added thickness mostly repeats.", "note": "This is one small glass. Its step scatters from glass to glass by 0.6 to 1.2 V, depending on the layer, so only the mean of many is a prediction. A state's shares are as our DFT code divides it among the atoms, and another division would give other shares.", "caution": "Some of these results are doubtful; see the notes after them.", "zero_of_the_shifts": "The blank only adds HfO₂ to HfO₂, which should shift nothing, yet its vacuum step lies 0.26 ± 0.05 V from that of the stack with no layer, for an unknown cause. So the zero of these shifts is unsure by about that much, and those from the blank were mostly more negative than the measured ones.", "threshold_shift_of_all_cells_V": {"mean": -0.322, "standard_error": 0.081, "cells": 128, "mean_from_the_stack_with_no_layer": -0.058}, "r2SCAN": {"vacuum_step_hafnia_less_silica_eV": -3.149, "slab_gap_eV": 1.039, "highest_filled_state_shares": {"O": 0.95, "Si": 0.05, "Hf": 0.0, "Nd": 0.0, "W": 0.0}, "lowest_empty_state_shares": {"O": 0.41, "Si": 0.0, "Hf": 0.04, "Nd": 0.0, "W": 0.54}, "threshold_shift_V": 1.578, "largest_force_left_eV_per_angstrom": 0.12, "dopants": {"Nd": {"effective_coordination_number": 5.22, "oxygen_bond_angstrom": 2.343, "share_of_its_oxygens_on_Si": 0.45, "share_of_its_oxygens_on_Hf": 0.5}, "W": {"effective_coordination_number": 4.14, "oxygen_bond_angstrom": 1.806, "share_of_its_oxygens_on_Si": 0.22, "share_of_its_oxygens_on_Hf": 0.5}}, "Si_O_Si_bridges": 41, "oxygens_on_one_Si": 14, "O_O_bonds": 0}, "structure_from_the_learned_potentials": {"cell_angstrom": [10.5, 10.5, 30.0], "elements": "O Si Si O O Si Si O O Si O O O O O O Si Si O O O O O Si O O O O O Si O O Si Si Si O O O O O Si O Si O O Si O Si O O O O O O Si Si Si O Si O Si O O O O O Si Si Si O O O O O O O Hf O O Hf Hf O Hf O Hf O O Hf O O O Hf O O Hf O Hf O O Hf O O O O Hf O O O Hf Hf O O O Hf O Hf O Hf O O O Hf O Hf O Hf O O O Hf O O Hf O O Hf O Hf O O O Hf O O O O Nd O O W Nd O O Nd W W O W O O O O Nd O O O O O O O", "tags": "01110110100100100000110011110000010110001101001101000110001101001101100012212112121121211212222111121122221221122221211121122112121112212211212211111111111111111111111111", "positions_angstrom": [[3.617, 1.126, 7.314], [10.488, 1.249, 11.632], [5.227, 0.039, 17.54], [7.962, 0.533, 10.05], [2.63, 7.328, 5.488], [5.584, 2.548, 11.688], [2.995, 0.81, 11.219], [6.095, 4.151, 5.725], [6.322, 7.183, 15.918], [1.507, 3.139, 6.111], [9.418, 0.23, 5.942], [2.042, 8.14, 10.027], [2.141, 4.634, 5.872], [0.182, 6.115, 5.934], [5.994, 2.868, 10.136], [10.441, 2.784, 5.778], [6.279, 2.517, 5.915], [1.749, 6.162, 6.264], [7.219, 9.412, 6.793], [8.988, 1.961, 7.865], [3.352, 9.758, 11.449], [4.708, 9.018, 17.456], [2.459, 2.173, 5.214], [8.832, 9.543, 6.894], [5.144, 3.98, 12.398], [4.756, 7.667, 11.123], [9.192, 8.408, 10.453], [2.504, 7.109, 12.274], [9.32, 8.074, 6.498], [2.61, 7.685, 8.583], [4.846, 8.746, 6.255], [6.202, 2.205, 7.514], [6.778, 5.261, 6.715], [8.351, 9.738, 10.991], [9.443, 6.507, 6.87], [10.4, 1.381, 10.0], [4.214, 1.668, 11.845], [1.699, 2.822, 7.706], [9.465, 6.393, 8.501], [7.808, 2.2, 5.463], [5.608, 6.992, 14.359], [7.237, 6.713, 10.22], [3.26, 8.761, 6.031], [9.457, 5.893, 11.161], [5.09, 1.649, 5.198], [9.194, 1.832, 6.24], [2.83, 1.458, 9.728], [3.192, 8.15, 11.231], [9.324, 9.931, 8.393], [6.773, 1.906, 12.531], [3.969, 6.852, 8.897], [2.619, 8.9, 7.509], [6.53, 4.688, 8.215], [3.043, 3.181, 17.3], [4.305, 4.25, 13.737], [3.077, 2.262, 8.342], [6.088, 8.315, 7.161], [6.265, 6.781, 6.67], [8.85, 6.862, 9.981], [1.557, 0.999, 11.964], [3.602, 1.123, 5.684], [9.741, 0.41, 15.159], [8.343, 5.433, 6.371], [1.749, 6.509, 7.871], [6.892, 9.092, 11.285], [9.412, 10.5, 12.051], [5.746, 3.326, 8.592], [9.18, 0.907, 9.052], [6.137, 7.937, 10.347], [5.972, 8.356, 8.793], [3.092, 10.142, 5.181], [4.138, 3.494, 8.442], [6.489, 6.059, 21.084], [0.264, 7.882, 22.796], [0.312, 9.633, 24.75], [6.522, 7.934, 19.14], [1.678, 9.631, 23.276], [4.605, 3.074, 14.867], [9.4, 9.713, 20.799], [6.927, 2.624, 23.294], [0.024, 7.904, 20.699], [5.516, 0.879, 22.805], [7.963, 9.585, 19.325], [6.72, 6.81, 13.241], [9.519, 4.375, 24.386], [1.148, 4.373, 19.05], [8.371, 9.629, 24.816], [10.443, 4.426, 20.725], [9.444, 2.622, 20.507], [8.038, 4.374, 23.007], [3.263, 6.349, 17.278], [6.927, 6.125, 23.294], [3.114, 9.629, 24.81], [8.373, 6.128, 24.816], [1.678, 2.63, 23.273], [9.323, 6.156, 20.949], [5.328, 8.092, 20.79], [3.871, 0.921, 17.934], [1.426, 2.769, 21.159], [6.93, 9.626, 23.289], [9.052, 7.903, 19.185], [4.26, 9.789, 20.694], [5.557, 2.624, 24.766], [5.511, 4.374, 22.808], [1.677, 6.131, 23.275], [2.793, 7.881, 22.991], [8.878, 0.876, 18.945], [8.041, 7.876, 23.002], [9.517, 7.877, 24.386], [5.531, 4.195, 20.376], [2.622, 1.261, 15.28], [5.513, 7.87, 22.807], [8.372, 2.624, 24.819], [9.519, 0.878, 24.384], [5.558, 6.123, 24.766], [8.654, 6.107, 13.132], [0.261, 4.38, 22.794], [5.522, 0.907, 20.734], [1.434, 10.224, 16.992], [3.966, 7.321, 19.567], [0.314, 2.63, 24.751], [2.519, 2.794, 19.347], [1.372, 1.136, 19.224], [4.26, 4.378, 24.388], [5.556, 9.627, 24.757], [2.356, 6.039, 19.147], [3.644, 4.626, 19.912], [2.795, 0.879, 22.99], [6.642, 2.598, 21.213], [4.26, 7.877, 24.388], [8.826, 4.468, 19.17], [4.225, 2.304, 20.309], [0.045, 0.896, 20.695], [2.791, 4.383, 22.992], [0.313, 6.128, 24.752], [5.08, 6.99, 17.698], [0.266, 0.884, 22.794], [4.261, 0.877, 24.386], [6.219, 0.249, 18.821], [6.011, 5.434, 18.685], [8.044, 0.877, 22.999], [7.883, 6.263, 19.442], [3.114, 2.63, 24.802], [3.114, 6.132, 24.807], [8.324, 6.274, 17.302], [0.189, 5.971, 13.551], [8.382, 2.252, 13.998], [1.412, 6.121, 21.096], [10.091, 2.611, 12.392], [0.393, 9.692, 15.699], [2.568, 9.566, 18.984], [8.252, 4.464, 13.914], [1.188, 7.682, 19.045], [2.441, 6.86, 14.565], [8.258, 7.73, 16.309], [8.362, 2.698, 18.682], [8.766, 2.762, 17.009], [3.848, 2.01, 16.169], [7.74, 9.243, 17.128], [10.115, 8.236, 16.523], [6.606, 2.925, 18.748], [6.794, 9.632, 21.115], [1.137, 5.032, 11.864], [8.626, 7.665, 14.569], [5.5, 0.894, 16.179], [2.733, 4.503, 13.502], [4.806, 5.555, 14.571], [1.368, 9.023, 14.402], [4.399, 8.022, 14.35], [1.369, 9.59, 21.11]]}, "structure_after_r2SCAN": {"cell_angstrom": [10.5, 10.5, 30.0], "elements": "O Si Si O O Si Si O O Si O O O O O O Si Si O O O O O Si O O O O O Si O O Si Si Si O O O O O Si O Si O O Si O Si O O O O O O Si Si Si O Si O Si O O O O O Si Si Si O O O O O O O Hf O O Hf Hf O Hf O Hf O O Hf O O O Hf O O Hf O Hf O O Hf O O O O Hf O O O Hf Hf O O O Hf O Hf O Hf O O O Hf O Hf O Hf O O O Hf O O Hf O O Hf O Hf O O O Hf O O O O Nd O O W Nd O O Nd W W O W O O O O Nd O O O O O O O", "tags": "01110110100100100000110011110000010110001101001101000110001101001101100012212112121121211212222111121122221221122221211121122112121112212211212211111111111111111111111111", "positions_angstrom": [[3.617, 1.126, 7.314], [10.791, 1.089, 11.534], [5.367, 0.16, 17.337], [8.133, 0.6, 10.129], [2.63, 7.328, 5.488], [5.7, 2.461, 11.641], [3.241, 0.599, 11.066], [6.095, 4.151, 5.725], [6.572, 7.292, 15.738], [1.507, 3.139, 6.111], [9.418, 0.23, 5.942], [1.996, 7.991, 10.043], [2.141, 4.634, 5.872], [0.182, 6.115, 5.934], [6.06, 2.793, 10.088], [10.441, 2.784, 5.778], [6.279, 2.517, 5.915], [1.749, 6.162, 6.264], [7.219, 9.412, 6.793], [8.988, 1.961, 7.865], [3.725, 9.571, 10.898], [4.842, 9.141, 17.319], [2.459, 2.173, 5.214], [8.832, 9.543, 6.894], [5.122, 3.908, 12.223], [5.091, 7.486, 11.17], [9.388, 8.416, 10.484], [2.887, 6.987, 12.065], [9.32, 8.074, 6.498], [2.61, 7.685, 8.583], [4.846, 8.746, 6.255], [6.202, 2.205, 7.514], [6.778, 5.261, 6.715], [8.537, 9.754, 10.993], [9.443, 6.507, 6.87], [10.613, 1.233, 9.908], [4.435, 1.427, 11.804], [1.699, 2.822, 7.706], [9.465, 6.393, 8.501], [7.808, 2.2, 5.463], [5.845, 7.106, 14.145], [7.436, 6.736, 10.177], [3.26, 8.761, 6.031], [9.687, 5.881, 11.09], [5.09, 1.649, 5.198], [9.194, 1.832, 6.24], [2.917, 1.51, 9.748], [3.534, 7.903, 10.837], [9.324, 9.931, 8.393], [6.944, 2.016, 12.531], [3.969, 6.852, 8.897], [2.619, 8.9, 7.509], [6.53, 4.688, 8.215], [3.145, 3.251, 17.046], [4.414, 4.351, 13.572], [3.077, 2.262, 8.342], [6.088, 8.315, 7.161], [6.265, 6.781, 6.67], [9.025, 6.89, 9.976], [1.805, 0.598, 11.863], [3.602, 1.123, 5.684], [10.177, 0.658, 15.03], [8.343, 5.433, 6.371], [1.749, 6.509, 7.871], [7.074, 9.119, 11.242], [9.609, 10.48, 12.061], [5.746, 3.326, 8.592], [9.283, 0.913, 9.04], [6.352, 7.944, 10.313], [5.972, 8.356, 8.793], [3.092, 10.142, 5.181], [4.138, 3.494, 8.442], [6.699, 6.16, 20.818], [0.466, 7.984, 22.514], [0.515, 9.735, 24.469], [6.722, 8.039, 18.871], [1.881, 9.733, 22.994], [4.78, 3.242, 14.763], [9.615, 9.816, 20.528], [7.13, 2.727, 23.013], [0.232, 8.012, 20.41], [5.718, 0.982, 22.524], [8.155, 9.706, 19.049], [7.037, 6.856, 13.137], [9.721, 4.478, 24.105], [1.358, 4.458, 18.783], [8.573, 9.731, 24.534], [10.665, 4.532, 20.437], [9.65, 2.738, 20.254], [8.241, 4.476, 22.726], [3.46, 6.462, 16.996], [7.13, 6.228, 23.012], [3.316, 9.732, 24.529], [8.575, 6.231, 24.534], [1.88, 2.732, 22.992], [9.541, 6.262, 20.666], [5.531, 8.196, 20.502], [4.053, 1.071, 17.797], [1.631, 2.852, 20.882], [7.133, 9.729, 23.008], [9.244, 8.025, 18.932], [4.479, 9.904, 20.416], [5.76, 2.727, 24.485], [5.714, 4.476, 22.526], [1.879, 6.234, 22.994], [2.996, 7.984, 22.71], [9.076, 0.999, 18.725], [8.244, 7.979, 22.721], [9.72, 7.98, 24.104], [5.73, 4.309, 20.076], [2.757, 1.384, 14.982], [5.715, 7.972, 22.526], [8.574, 2.726, 24.538], [9.722, 0.98, 24.103], [5.76, 6.225, 24.485], [8.985, 6.15, 13.047], [0.464, 4.482, 22.513], [5.714, 1.035, 20.453], [1.969, 10.122, 16.681], [4.136, 7.42, 19.335], [0.517, 2.733, 24.47], [2.743, 2.855, 19.062], [1.566, 1.194, 18.941], [4.463, 4.481, 24.106], [5.759, 9.729, 24.475], [2.558, 6.139, 18.835], [3.858, 4.72, 19.571], [2.998, 0.981, 22.708], [6.873, 2.701, 20.932], [4.463, 7.98, 24.106], [9.031, 4.569, 18.915], [4.419, 2.45, 20.13], [0.241, 1.004, 20.405], [2.994, 4.485, 22.71], [0.516, 6.231, 24.471], [5.276, 7.119, 17.398], [0.469, 0.987, 22.512], [4.464, 0.98, 24.105], [6.425, 0.387, 18.562], [6.221, 5.569, 18.409], [8.246, 0.979, 22.718], [8.097, 6.371, 19.15], [3.317, 2.732, 24.521], [3.317, 6.234, 24.526], [8.626, 6.4, 17.058], [0.491, 6.188, 13.408], [8.774, 2.289, 13.739], [1.63, 6.216, 20.824], [10.482, 2.492, 12.263], [0.74, 9.818, 15.467], [2.787, 9.655, 18.782], [8.661, 4.494, 13.837], [1.402, 7.797, 18.778], [2.699, 6.94, 14.314], [8.5, 7.899, 16.115], [8.528, 2.814, 18.447], [8.938, 2.853, 16.785], [3.978, 2.092, 15.914], [7.911, 9.424, 16.89], [10.322, 8.51, 16.382], [6.762, 3.061, 18.479], [7.001, 9.743, 20.848], [1.442, 5.279, 11.633], [8.882, 7.826, 14.4], [5.569, 0.937, 15.932], [2.836, 4.607, 13.46], [4.997, 5.684, 14.309], [1.492, 8.997, 14.119], [4.662, 8.158, 14.238], [1.584, 9.688, 20.85]]}, "notes_on_the_results": {"known_limit": "Where our DFT code holds a lanthanide's 4f shell in the core, it uses pslibrary's PAW files with an added f projector. That projector was set by agreement with VASP, so a repeat in VASP isn't wholly independent. "}, "run_times": ["melt and quench of 2 cells with the learned potential PET-MAD, 64 runs (170 atoms): 2,180 to 5,684 s each on 4 vCPUs (AMD EPYC, Intel Xeon).", "r²SCAN relaxation in our DFT code, 128 runs (170 atoms): 143 to 1,262 s each on 16 vCPUs (AMD EPYC, Intel Xeon).", "HSE06 single point in our DFT code, 4 runs (170 atoms): 430 to 771 s each on 16 vCPUs (AMD EPYC, Intel Xeon)."]}